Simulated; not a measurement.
{"formula": "Fe7GaN2", "space_group": "Fm-3m", "property": "optical response and colour of a metal", "method": {"name": "r²SCAN", "program": "dft", "known_error": "In our tests on 21 metals, its reflectance near 633 nm missed the measured one by 4 percentage points in the median, but by 19 to 28 in copper, TiN and AuAl₂, and in an earlier test by 38 in VN."}, "notes": ["The spectrum is that of independent particles, without local fields or spin–orbit coupling. The free electrons' damping isn't calculated, but taken as 0.1 eV. The transitions between bands are smeared by 0.1 eV, and their lifetimes, which would smooth peaks and dips, are left out.", "A reflectance is a flat surface's at normal incidence, and the colour is that of its mirror reflection in daylight. They and ε are means over polarisations. The film is free-standing and has that mean ε, and the sunlight is AM1.5G. The sphere is far smaller than the wavelength, and a value for a range is a mean over photon energy. The dip is the lowest clear local minimum from 390 to 750 nm, and its place is only rough.", "These are the figures of the magnetic order that is given, and can change much with that order. The plasma energy and colour can be far off if the moments are false.", "The lowest plasmon is taken as the first energy at which ε₁ rises through zero with an ε₂ under 2, or under 5 if that zero is sharp. The strongest peak of energy loss can lie far higher. Over 8 eV ε₁ often grazes zero, so the plasmon can be many eV wide, and another zero could have counted. Its energy hasn't been tested against measurement.", "The remaining notes are on the crystal's structure and ground state.", "r²SCAN can give a metal moments that are too large, or that the real one lacks, and can choose the wrong order."], "structure": {"cell": {"a": 7.591}, "sites": [["Fe", "4a", 0, 0, 0], ["Fe", "24d", 0, 0.25, 0.25], ["Ga", "4b", 0.5, 0.5, 0.5], ["N", "8c", 0.25, 0.25, 0.25]], "relaxed_in": "r²SCAN", "starting_structure": "a calculated one from the Materials Project"}, "values": {"unscreened_plasma_energy_of_free_electrons_eV": 3.17, "lowest_plasmon_eV": 15.36, "interband_onset_eV": null, "reflectance_percent": {"450 nm": 45, "550 nm": 49, "633 nm": 47, "650 nm": 49}, "permittivity_at_633_nm": {"ε1": 2.5, "ε2": 15}, "dip_in_reflectance": {"wavelength_nm": 610, "reflectance_percent": 45}, "interband_ε2": {"0.5 eV": 58, "0.75 eV": 45, "1 eV": 33, "1.25 eV": 23, "1.5 eV": 22, "2 eV": 15, "3 eV": 16, "5 eV": 9.2}, "colour_CIELAB": {"L*": 75, "a*": -3, "b*": 2, "C*": 4}, "sunlight_absorbed_by_an_opaque_piece_percent": 46, "daylight_through_a_10_nm_film_percent": 25, "absorption_of_a_small_sphere_in_water_um2_per_um3": {"400 to 700 nm": 14, "700 to 1350 nm": 5.7}, "mean_interband_ε2_from_800_to_2500_nm": 35}, "ground_state": {"method": "r²SCAN", "program": "dft", "energy_above_hull_meV_per_atom": 123, "magnetic_order": "ferromagnetic"}, "notes_on_the_results": {"notes": ["The mean ε₁ first rises through zero at 0.41 eV, but with an ε₂ of 59 that is too damped to count as a plasmon. The lowest zero that is sharp, or has little loss, is the plasmon at 15.36 eV.", "Up to 8 eV, the mean ε₂ of the transitions between bands has local peaks of 58 at 0.6 eV and 12 at 5.9 eV. It is already over 1 at 0.3 eV, the lowest energy that is looked at, so no onset is given. A clear window, in which it stays under 1 just above the plasmon, is looked for only where the plasmon lies under 5 eV.", "The absorption of a small sphere of it in water has no strong, clear peak between 0.5 and 5 eV, but rises to 53 μm² per μm³ by 5 eV. The sphere's plasmon needs ε₁ near −3.5 and a small ε₂."]}, "run_times": {"this_property": ["r²SCAN single point with independent-particle optics (10 atoms, 9×9×9 k-mesh, 149 bands, k·p interpolation between the k-points, spin-polarised): 1.9 min on 4 vCPUs (AMD EPYC)."]}}